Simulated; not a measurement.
{"formula": "La3Ni", "space_group": "Cmcm", "property": "plasma frequency and Fermi velocity", "method": {"name": "r²SCAN", "program": "The DFT code and BoltzTraP2 26.3.1", "known_error": "In our tests on 28 metals, its plasma frequencies missed the measured ones by 13% in the median and were mostly too high, most of all in the magnets Fe and FeSn, at 1.7 and 2.6 times the measured."}, "notes": ["BoltzTraP2 interpolated the bands from 1045 irreducible k-points. The sums over the Fermi surface are at 300 K, without spin–orbit coupling. The plasma frequency is Drude's, unscreened. All electrons are taken to have one mean free path λ, which isn't calculated. Correlations that make electrons heavier are left out.", "These are the figures of the magnetic order that is given, and can change much with that order."], "caution": "The crystal's structure or ground state is in some doubt; see the notes after the results.", "structure": {"cell": {"a": 3.837, "b": 12.51, "c": 10.298}, "sites": [["La", "4c", 0, 0.0945, 0.25], ["La", "8f", 0, 0.3579, 0.072], ["Ni", "4c", 0, 0.7681, 0.25]], "relaxed_in": "r²SCAN", "starting_structure": "a calculated one from the Alexandria database"}, "values": {"plasma_frequency_eV": 2.69, "rms_fermi_velocity_1e5_m_per_s": 2.55, "resistivity_times_mean_free_path_1e-16_ohm_m2": 19.0, "lowest_plasma_frequency_eV": 2.34, "highest_plasma_frequency_eV": 3.11, "resistivity_times_mean_free_path_along_best_axis_1e-16_ohm_m2": 15.0, "resistivity_times_mean_free_path_along_worst_axis_1e-16_ohm_m2": 24.3, "spin_polarisation_of_current_percent": -3}, "ground_state": {"method": "r²SCAN", "program": "dft", "energy_above_hull_meV_per_atom": 22, "magnetic_order": "ferrimagnetic", "kind_of_order_is_decided_in_this_method": false}, "notes_on_the_results": {"notes": ["The plasma frequency is 3.11 eV along a, 2.56 along c and 2.34 along b, with a root mean square of 2.69.", "The resistivity times λ is 15.0 × 10⁻¹⁶ Ω m² along a, 20.0 along c and 24.3 along b, with a harmonic mean of 19.0.", "The mean plasma frequency is 1.88 eV for the majority spin and 1.93 eV for the minority spin, which add in squares. In these sums the two spins have 0.58 and 0.74 states per eV and atom, with root-mean-square velocities of 2.69 and 2.44 × 10⁵ m/s. With one relaxation time, the current's spin polarisation is 3%, in favour of the minority spin.", "The remaining notes are on the crystal's structure and ground state.", "Another structure of this formula, one from the Materials Project in space group Pnma, lies 22 meV per atom below the crystal.", "The magnetic order is undecided, since a rougher run with opposed spins, which are slight within the atomic spheres, ended near or below parallel spins and wasn't followed up. DFT often gives a metal weak moments that the real one lacks, so this one's may not be real."]}, "run_times": {"this_property": ["r²SCAN single point with band energies, 8 runs (8 atoms, 432 k-points, spin-polarised): from 43 s (bands at 523 k-points) to 1.9 min (bands at 396 k-points) on 16 vCPUs, summing to 9.7 min.", "BoltzTraP2, band interpolation and Boltzmann transport, 4 runs (8 atoms, 16 bands): from 4 s (66 irreducible k-points) to 11 s (1,045 irreducible k-points) on 4 vCPUs (AMD EPYC), summing to 24 s.", "Together these used 2.6 vCPU-hours."]}}